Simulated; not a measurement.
{"formula": "Na3BiMg2O6", "space_group": "C2/m", "property": "band gap", "method": {"name": "HSE06, without phonons or spin–orbit coupling, but for the values that name the coupling", "program": "dft", "known_error": "In our tests on 150 semiconductors to which it gave 1 to 4 eV, HSE06 missed the measured gap by 0.3 eV on average, and was up to about 1 eV too narrow in ionic ones."}, "notes": ["The change that spin–orbit coupling makes to the gap is from HSE06 made self-consistent with it.", "Coordinates of k are in the reciprocal axes of the conventional cell."], "values": {"band_gap_eV": 3.57, "gap_type": "indirect", "valence_top_at": "zone-boundary point k = (0, 1, 0)", "conduction_bottom_at": "Γ", "least_direct_gap_eV": 3.77, "least_direct_gap_at": "Γ", "band_gap_with_spin_orbit_eV": 3.59, "least_direct_gap_with_spin_orbit_eV": 3.77}, "structure": {"cell": {"a": 5.426, "b": 9.402, "c": 5.7, "beta": 108.42}, "sites": [["Na", "2a", 0, 0, 0], ["Na", "4g", 0, 0.3278, 0], ["Bi", "2d", 0, 0.5, 0.5], ["Mg", "4h", 0, 0.1664, 0.5], ["O", "4i", 0.2395, 0, 0.7088], ["O", "8j", 0.2346, 0.3348, 0.7085]], "relaxed_in": "r²SCAN", "starting_structure": "a calculated one from the Materials Cloud three-dimensional crystals database, as copied in the data set Massive Atomic Diversity"}, "ground_state": {"method": "r²SCAN", "program": "dft", "energy_above_hull_meV_per_atom": 0, "band_gap_eV": 2.62, "band_gap_with_spin_orbit_eV": 2.64, "magnetic_order": "none"}, "run_times": {"this_property": ["HSE06 single point with band energies, 2 runs (12 atoms): 17 s (3×3×3 k-mesh, bands at 1 k-point) and 21 s (80 k-points, bands at 5 k-points) on 16 vCPUs.", "HSE06+SOC single point with band energies (12 atoms, 3×3×3 k-mesh, bands at 1 k-point): 54 s on 16 vCPUs (AMD EPYC).", "Together these used 25 vCPU-minutes."]}}